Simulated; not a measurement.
{"formula": "Sr2FeO3F", "space_group": "P4/nmm", "property": "Raman spectrum", "method": {"name": "harmonic modes at Γ, from force constants by displacements in r²SCAN+U, and Raman tensors by perturbation theory in PBEsol, with Placzek's formula for a powder's areas at 532 nm and 300 K, off resonance", "program": "The DFT code, with our own scripts for the modes, their symmetries and their areas", "known_error": "In our tests on 11 magnets with a gap, ten of them with a U, half of 62 measured Raman lines were met within 1.2%, and nine in ten within 3.8%."}, "notes": ["Strongest means of largest area. Widths aren't calculated, and a narrow line may stand taller.", "At third order the DFT code takes a magnet only in a GGA without a U, whose gap is usually far too narrow, and the response may then be several times too large. So the lines' areas, the permittivity and any longitudinal frequency are unsettled, and nothing that rests on them counts as a value.", "Only a few kinds of bond are examined in naming a mode's motion, so it may also stretch others.", "The magnetic order has less symmetry than the atoms, and the modes are averaged over its domains, so any splitting that it causes is left out.", "Scattering by magnons is left out.", "The remaining notes are on the crystal's structure and ground state.", "In our tests on oxides, the gap in r²SCAN with a U missed measured ones by 0.5 eV on average, and was about as often too wide as too narrow.", "r²SCAN+U can choose the wrong magnetic order, or give one to a crystal that really has none."], "caution": "Some of these results are doubtful; see the notes after them.", "values": {"lines_allowed_by_symmetry": 14, "strongest_line_cm-1": null, "strongest_line_percent_of_area": null, "strongest_line_efficiency_1e-9_per_cm_per_sr": null, "total_efficiency_1e-9_per_cm_per_sr": null, "lines": [{"frequency_cm-1": 56, "symmetry": "Eg", "area_percent_of_strongest": null, "kinetic_energy_and_motion": "Sr 68%, Fe 18%"}, {"frequency_cm-1": 107, "symmetry": "Eg", "area_percent_of_strongest": null, "kinetic_energy_and_motion": "Sr 93%"}, {"frequency_cm-1": 138, "symmetry": "A1g", "area_percent_of_strongest": null, "kinetic_energy_and_motion": "Sr 46%, Fe 33%, O 22%"}, {"frequency_cm-1": 143, "symmetry": "Eg", "area_percent_of_strongest": null, "kinetic_energy_and_motion": "F 75%"}, {"frequency_cm-1": 183, "symmetry": "Eg", "area_percent_of_strongest": null, "kinetic_energy_and_motion": "Fe 30%, O 29%, Sr 21%"}, {"frequency_cm-1": 186, "symmetry": "A1g", "area_percent_of_strongest": null, "kinetic_energy_and_motion": "Sr 80%, Fe 18%"}, {"frequency_cm-1": 227, "symmetry": "A1g", "area_percent_of_strongest": null, "kinetic_energy_and_motion": "Sr 66%, Fe 26%"}, {"frequency_cm-1": 253, "symmetry": "Eg", "area_percent_of_strongest": null, "kinetic_energy_and_motion": "O 80%, Fe 16%"}, {"frequency_cm-1": 258, "symmetry": "B1g", "area_percent_of_strongest": null, "kinetic_energy_and_motion": "O 100%"}, {"frequency_cm-1": 276, "symmetry": "A1g", "area_percent_of_strongest": null, "kinetic_energy_and_motion": "F 96%"}, {"frequency_cm-1": 326, "symmetry": "Eg", "area_percent_of_strongest": null, "kinetic_energy_and_motion": "O 76%, Fe 22%"}, {"frequency_cm-1": 467, "symmetry": "A1g", "area_percent_of_strongest": null, "kinetic_energy_and_motion": "O 86%"}, {"frequency_cm-1": 583, "symmetry": "Eg", "area_percent_of_strongest": null, "kinetic_energy_and_motion": "O 94%; stretches Fe–O"}, {"frequency_cm-1": 625, "symmetry": "A1g", "area_percent_of_strongest": null, "kinetic_energy_and_motion": "O 85%; stretches Fe–O"}], "optical_modes_by_where_symmetry_allows_them": {"Raman": "6A1g + B1g + 7Eg", "infrared": "5A2u + 6Eu", "neither Raman nor infrared": "B2u"}, "mean_electronic_permittivity_in_PBEsol": null}, "structure": {"origin_choice": 2, "cell": {"a": 3.865, "c": 13.154}, "sites": [["Sr", "2c", 0.25, 0.25, 0.1045], ["Sr", "2c", 0.25, 0.25, 0.3771], ["Fe", "2c", 0.25, 0.25, 0.7719], ["O", "2c", 0.25, 0.25, 0.9174], ["O", "4f", 0.75, 0.25, 0.2544], ["F", "2c", 0.25, 0.25, 0.5658]], "relaxed_in": "r²SCAN+U (U = 2.5 eV on Fe)", "starting_structure": "a measured one from the Crystallography Open Database"}, "ground_state": {"method": "r²SCAN+U", "program": "dft", "energy_above_hull_meV_per_atom": 3, "magnetic_order": "antiferromagnetic"}, "notes_on_the_results": {"notes": ["By the unsettled areas, the line of largest area, at 186 cm⁻¹ and of symmetry A1g, has an efficiency of 6853 × 10⁻⁹ per cm and steradian, and 61% of the area of all the lines. Together, they have 11155 × 10⁻⁹ per cm and steradian.", "In the vibration at 186 cm⁻¹, with the largest move of an atom taken as 0.1 Å, the first-order changes of length include −0.01 to +0.04 Å for Fe–O (1.91 to 1.96 Å long, and changing most at 1.91) and −0.08 to +0.09 Å for Sr–O (2.46 to 2.76 Å long, and changing most at 2.76).", "For the three strongest lines by the unsettled areas, the sites with at least 15% of the kinetic energy are: Sr1 (80%) and Fe (18%) in the A1g line at 186 cm⁻¹; O1 (83%) in the A1g line at 625 cm⁻¹; O2 (79%) in the A1g line at 467 cm⁻¹. An element's sites are numbered in the structure's order.", "With a least direct gap of only 1.10 eV in PBEsol, the Raman strengths are rough, and in our test a gap of 1.2 eV gave ZnO the wrong strongest line. They grow fast as a gap narrows, so any error in the gap shows in them, and a laser of 2.33 eV that is near the real gap, or above it, gives other strengths, by resonance.", "Its harmonic spectrum, by frozen waves, leaves it unsettled whether any mode is imaginary. The lowest came out at 9i cm⁻¹ at M."]}, "run_times": {"this_property": ["r²SCAN+U finite-difference Γ-point phonons with their ground state (28 atoms, 36 k-points, spin-polarised): 18 min on 16 vCPUs (AMD EPYC).", "PBEsol single point (28 atoms, 32 k-points, spin-polarised): 25 s on 4 vCPUs (AMD EPYC).", "PBEsol single point (28 atoms, 100 k-points, spin-polarised): 13 s on 16 vCPUs (AMD EPYC).", "PBEsol DFPT Raman tensors and χ⁽²⁾ with their ground state (28 atoms, 50 k-points, 256-point k-mesh for the field's response in a reduced basis, spin-polarised): 48 min on 16 vCPUs (AMD EPYC).", "PBEsol single point with band energies, 2 runs (28 atoms, 100 k-points, spin-polarised): 17 s (bands at 15 k-points) and 24 s (bands at 40 k-points) on 16 vCPUs (AMD EPYC).", "Together these used 18 vCPU-hours."]}}